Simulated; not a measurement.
{"formula": "CsH2ICl8", "space_group": "P-1", "property": "electric field gradients and quadrupole couplings", "method": {"name": "r²SCAN+rVV10", "program": "dft", "known_error": "In our tests on 74 crystals, 83 quadrupole couplings of various elements lay typically 10% from the measured ones, and within 25% four times in five, though small ones can be far off."}, "notes": ["The gradients are for atoms at rest. Vzz is the tensor's principal value of largest size. A coupling is the size of eQVzz/h, for the isotope's tabulated quadrupole moment Q (Stone, IAEA, INDC(NDS)-0833, 2021). A site's number counts its element's sites in the structure's order.", "Spin–orbit coupling is left out, which can move the gradients at and beside I. In our tests it moved some heavy elements' by next to nothing, and Bi's in Bi₂Se₃ by over half.", "Our tests had no ²H.", "The remaining notes are on the crystal's structure and ground state.", "The gap of a halide in r²SCAN+rVV10 is typically 25 to 35% too narrow, by our tests.", "With spin–orbit coupling a gap in r²SCAN+rVV10 is usually too narrow, so it needn't be nearer the real one than the gap without."], "caution": "Some of these results are doubtful; see the notes after them.", "values": {"sites": {"Cs": {"Vzz_1e21_V_per_m2": 2.13, "asymmetry": 0.94, "isotope": "133Cs", "quadrupole_coupling_size_MHz": 0.176, "highest_NQR_line_MHz": 0.034}, "H": {"Vzz_1e21_V_per_m2": 2.28, "asymmetry": 0.01, "isotope": "2H", "quadrupole_coupling_size_MHz": 0.157, "highest_NQR_line_MHz": 0.118}, "I": {"Vzz_1e21_V_per_m2": 2.71, "asymmetry": 0.94, "isotope": "127I", "quadrupole_coupling_size_MHz": 45.1, "highest_NQR_line_MHz": 12.0}, "Cl1": {"Vzz_1e21_V_per_m2": 25.0, "asymmetry": 0.04, "Vzz_axis": "towards a neighbouring I", "isotope": "35Cl", "quadrupole_coupling_size_MHz": 49.4, "highest_NQR_line_MHz": 24.7}, "Cl2": {"Vzz_1e21_V_per_m2": 24.9, "asymmetry": 0.09, "Vzz_axis": "towards a neighbouring I", "isotope": "35Cl", "quadrupole_coupling_size_MHz": 49.1, "highest_NQR_line_MHz": 24.6}, "Cl3": {"Vzz_1e21_V_per_m2": 24.0, "asymmetry": 0.23, "Vzz_axis": "towards a neighbouring I", "isotope": "35Cl", "quadrupole_coupling_size_MHz": 47.4, "highest_NQR_line_MHz": 23.9}, "Cl4": {"Vzz_1e21_V_per_m2": 29.3, "asymmetry": 0.08, "Vzz_axis": "towards a neighbouring H", "isotope": "35Cl", "quadrupole_coupling_size_MHz": 58.0, "highest_NQR_line_MHz": 29.0}}}, "structure": {"cell": {"a": 6.399, "b": 6.32, "c": 8.951, "alpha": 91.04, "beta": 61, "gamma": 81.38}, "sites": [["Cs", "1a", 0, 0, 0], ["H", "2i", 0.546, 0.6066, 0.2716], ["I", "1b", 0, 0, 0.5], ["Cl", "2i", 0.0085, 0.3133, 0.6668], ["Cl", "2i", 0.3158, 0.1134, 0.2289], ["Cl", "2i", 0.3221, 0.7775, 0.5438], ["Cl", "2i", 0.3273, 0.4507, 0.8928]], "relaxed_in": "r²SCAN+rVV10", "starting_structure": "a calculated one from the Alexandria database"}, "ground_state": {"method": "r²SCAN+rVV10", "program": "dft", "energy_above_hull_meV_per_atom": 8, "magnetic_order": "none"}, "notes_on_the_results": {"notes": ["By Löwdin's projections, Cl1's p orbital along the axis of Vzz holds 1.50 electrons, and the two across it 1.93 each on average; Cl2's p orbital along the axis of Vzz holds 1.49 electrons, and the two across it 1.93 each on average; Cl4's p orbital along the axis of Vzz holds 1.39 electrons, and the two across it 1.95 each on average. These counts move charge from anions to cations, so they compare only between sites with like neighbours, and to about 0.03 electron. In our tests such counts followed large changes of a gradient, but not always those of about 10%.", "Where the asymmetry is near 1, Vzz's sign and axis say little.", "The remaining notes are on the crystal's structure and ground state.", "The crystal's relaxation moved far from the starting structure.", "The crystal's strongest bonds, judged by their lengths, formed layers before its relaxation, and now form a three-dimensional network."]}, "run_times": {"this_property": ["r²SCAN+rVV10 single point with electric field gradients (12 atoms, 144 k-points): 25 s on 16 vCPUs (Intel Xeon).", "r²SCAN+rVV10 single point (12 atoms, 144 k-points): 16 s on 16 vCPUs (Intel Xeon).", "Together these used 11 vCPU-minutes."]}}